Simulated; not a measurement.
{"title": "First ligand exchange, on α-cristobalite SiO₂(101) with 4.9 single silanols per nm²: WCl₅ binds at O–H and loses Cl as HCl", "sort": "first ligand exchange", "process": "Steps of this sort occur in a precursor's half-cycle of atomic layer deposition. These molecules and this surface are one of many combinations that were calculated for comparison, and need not be a working process.", "equation": "O–H* + WCl₅ → O–WCl₄* + HCl", "notation": "A star marks what is bound to the surface.", "surface": "α-cristobalite SiO₂(101) with 4.9 single silanols per nm²", "molecules": ["WCl₅, tungsten pentachloride", "HCl, hydrogen chloride"], "series": [{"series": "on several surfaces: WCl₅ binds at X–H and loses Cl as HCl", "what_changes": "the surface", "here": "α-cristobalite SiO₂(101) with 4.9 single silanols per nm²"}, {"series": "on α-cristobalite SiO₂(101) with 4.9 single silanols per nm²: MCl₅ binds at O–H and loses Cl as HCl", "what_changes": "the central atom M", "here": "W"}, {"series": "on α-cristobalite SiO₂(101) with 4.9 single silanols per nm²: a precursor of W binds at O–H and loses Cl as HCl", "what_changes": "the rest of the precursor", "here": "WCl₅"}], "method": {"slab": "The slab was cut from the bulk crystal, with two sheets of tetrahedra. Its lowest layers are held at the bulk's places, and their cut bonds are capped with H. Its top was annealed with the learned potential PET-MAD-S 1.6, and r²SCAN+rVV10 then chose among several forms. The cell has r²SCAN+rVV10's own lattice constants. For this record DFT relaxed all but the 40 held atoms of the slab's 112 (Si₃₂H₁₆O₆₄), in a periodic cell of 12.86 by 12.86 Å at 99° (1.63 nm²) that is 25 Å high.", "dft": "Plane-wave PAW DFT in our DFT code, with a cutoff of 540 eV (around which the plane waves fade out), the Γ point alone, Gaussian smearing of 0.01 eV and a dipole correction. Each gas is one molecule in a box, at the same cutoff. Structures were converged on r²SCAN+rVV10's own forces, to 0.03 eV/Å unless a doubt says otherwise, by our optimiser, in which a learned potential only chooses the next point. Each energy is then a single point with a search for lower electronic states, magnetic ones included. The values in HSE06-D3(BJ), rev-vdW-DF2 and RPBE are such single points on r²SCAN+rVV10's structures, and not those methods' own minima or saddles. RPBE has no dispersion term, so can put a state that dispersion binds, as it does a large adsorbed molecule, far too high.", "search": "Paths were searched with the potential PET-MAD (PET-MAD-S 1.6, learned from r²SCAN without spin), with D3(BJ) added. From 16 choices of reacting atoms it relaxed 191 poses with the bonds half made, tried to climb from 32 of them to saddles, and drove the bonds from 20 other starts, and found 23 paths, repeats included. The choices were of these sorts: at an OH bonded to one Si, with that group's own hydrogen; at an OH bonded to one Si, with the proton of a neighbour, an OH bonded to one Si; at an OH bonded to one Si, with that group's own hydrogen, from a start that also touches an OH bonded to one Si. A second learned potential made 157 further searches for saddles and relaxed 200 poses of the adsorbed gas. The path that is given began as the second potential's proposal. 5 of the lowest paths were then tried in DFT. The record gives one that runs downhill from the gas if there is one, and otherwise the lowest, preferring those without side reactions. A lower path, or another reaction altogether, may exist. Any barrier between the gas and the path's start wasn't searched for in DFT. For the product, DFT also began from a like step's form, with this step's elements put in and relaxed on a learned potential.", "clusters": "A value “on a cluster” is the slab's in HSE06-D3(BJ), plus the named method's less HSE06-D3(BJ)'s on H8Cl5O2Si2W, which is cut from each structure around the reacting atoms, with H on its 6 cut bonds. A gas is its own cluster. Those runs are our DFT code's, all-electron and scalar-relativistic, with the functionals in x2c-TZVPPall with added diffuse functions, and with no counterpoise correction. Whatever the cluster leaves out, such as most of a molecule's binding by dispersion, stays the hybrid's. As a test of the cut, the change from r²SCAN+rVV10 to HSE06-D3(BJ) in the reaction energy differs by 0.19 eV between cluster and slab, or 30% of that value.", "zero_point_terms": "They are harmonic, from the vibrations of 12 atoms at and around the reacting bonds, with all the others held. Each is for r²SCAN+rVV10's own states, and needn't suit a method whose value is between others."}, "known_errors": ["This sort of step missed our check against measurements. Against 4 measured apparent activation energies, of silanes with silica's OH and of water with Al–CH₃, with zero-point terms added, r²SCAN+rVV10 was off by 0.27 eV on average (31% of their mean size), and too low in 2. On the same structures the error was 0.26 eV (30%) in HSE06-D3(BJ), 0.28 eV (33%) in rev-vdW-DF2, 0.48 eV (56%) in RPBE. Of 5 differences over 0.3 eV between those cases, r²SCAN+rVV10 had the right sign in 3, and was off by 0.45 eV (55%) on average. One reference was measured in supercritical CO₂, and one is our slope through two measured rates. No barrier of a metal precursor, or on a nitride, was checked. As a rough test of energies, one molecule's ligand exchanges in r²SCAN+rVV10 released this share of a whole cycle's measured heat, which includes the film's condensation: 72% for Al₂O₃.", "In 97 random steps of this kind, searched with one potential, a second search with twice the tries found a path more than 0.1 eV lower, or one with no barrier, in 16, where barriers averaged 0.9 eV. Three slower ones hadn't ended, and neither search can find a mechanism that wasn't among its routes.", "On our structures, mostly of non-metals, VASP's single points repeated 133 of r²SCAN+rVV10's barriers to 0.008 eV on average (1% of their mean size), and 159 reaction energies to 0.012 eV (1%). A finer k-mesh moved such values by under 0.01 eV on average (under 1%), and by 0.17 eV at most.", "Energies are electronic ones, extrapolated to no smearing, with no zero-point, thermal or entropy terms and no spin–orbit coupling. They hold for this slab and coverage, and the slab's size wasn't varied for this case."], "doubts": ["Some of these results are doubtful; see the notes after them."], "reacting_bonds": {"site_and_mechanism": "at an OH bonded to one Si, with the proton of a neighbour, an OH bonded to one Si", "bonds_to_form": ["H109–Cl114", "W113–O98"], "bonds_to_break": ["O105–H109"], "pairs_that_the_search_drew_together": ["H102–O105"], "bonds_free_to_break_or_stay": ["W113–Cl114", "O98–H102"]}, "outcome": "No saddle was found. The path rose to a shallow minimum 0.09 eV above its start. So as far as it was followed, the step needs only the rise to the products apart. The rest of the way to the gas wasn't calculated.", "values": [{"quantity": "rise with no saddle", "definition": "The energy of the products apart less that of the path's start. r²SCAN+rVV10 found no saddle on the way. The other methods didn't test for one.", "eV": {"r²SCAN+rVV10": 0.67, "HSE06-D3(BJ)": 0.58, "rev-vdW-DF2": 0.54, "RPBE": -0.18, "ωB97M-V on a cluster": 0.5}, "agreement": "The slab's 3 methods with dispersion span 0.13 eV, or 19% of r²SCAN+rVV10's value. RPBE, without dispersion, has the opposite sign to r²SCAN+rVV10.", "zero_point_term_to_add_eV": {"r²SCAN+rVV10": -0.11}}, {"quantity": "largest rise", "definition": "Each method's own largest rise from one state to a later one, between the reactants and the products, among the states that it calculated. In r²SCAN+rVV10 it's from the path's start to the products apart.", "eV": {"r²SCAN+rVV10": 0.67, "HSE06-D3(BJ)": 0.58, "rev-vdW-DF2": 0.54, "RPBE": 0.2, "ωB97M-V on a cluster": 0.5}, "agreement": "The slab's 3 methods with dispersion span 0.13 eV, or 19% of r²SCAN+rVV10's value.", "zero_point_term_to_add_eV": {"r²SCAN+rVV10": -0.11}}, {"quantity": "reaction energy", "definition": "The energy of the products apart less that of the reactants apart. It's negative where the step releases energy. The surface after was relaxed from this path's end, and may not be in its lowest form.", "eV": {"r²SCAN+rVV10": -0.63, "HSE06-D3(BJ)": -0.85, "rev-vdW-DF2": -0.53, "RPBE": -0.04, "ωB97M-V on a cluster": -0.92}, "agreement": "The slab's 3 methods with dispersion agree on the sign, and span 0.32 eV, or 51% of r²SCAN+rVV10's value. RPBE, without dispersion, has the same sign as r²SCAN+rVV10.", "zero_point_term_to_add_eV": {"r²SCAN+rVV10": -0.12}}, {"quantity": "reaction energy to the lowest product found", "definition": "The same equation's energy, to the lowest product found, which DFT relaxed from a form that this or a like step had reached. This case's series take this value. In it O98 is bonded to Si74 and W113; O105 is bonded to H102, Si81 and W113; W113 is bonded to O98, Cl116, Cl115, O105, Cl117 and Cl118. It's the lower of the two in r²SCAN+rVV10, but in RPBE the product of the plain reaction energy lies lower.", "eV": {"r²SCAN+rVV10": -0.74, "HSE06-D3(BJ)": -0.83, "rev-vdW-DF2": -0.59, "RPBE": 0.29}, "agreement": "The slab's 3 methods with dispersion agree on the sign, and span 0.24 eV, or 32% of r²SCAN+rVV10's value. RPBE, without dispersion, has the opposite sign to r²SCAN+rVV10."}, {"quantity": "reaction energy before anything leaves", "definition": "The energy of the path's end less that of the reactants apart.", "eV": {"r²SCAN+rVV10": -1.2, "HSE06-D3(BJ)": -1.31, "rev-vdW-DF2": -1.02, "RPBE": 0.2, "ωB97M-V on a cluster": -1.31}, "agreement": "The slab's 3 methods with dispersion agree on the sign, and span 0.29 eV, or 24% of r²SCAN+rVV10's value. RPBE, without dispersion, has the opposite sign to r²SCAN+rVV10.", "zero_point_term_to_add_eV": {"r²SCAN+rVV10": -0.06}}, {"quantity": "desorption energy of what leaves", "definition": "The energy of the products apart less that of the path's end. It includes the surface's relaxation afterwards, and no barrier to it was searched for.", "eV": {"r²SCAN+rVV10": 0.58, "HSE06-D3(BJ)": 0.47, "rev-vdW-DF2": 0.49, "RPBE": -0.24, "ωB97M-V on a cluster": 0.39}, "agreement": "The slab's 3 methods with dispersion agree on the sign, and span 0.11 eV, or 19% of r²SCAN+rVV10's value. RPBE, without dispersion, has the opposite sign to r²SCAN+rVV10.", "zero_point_term_to_add_eV": {"r²SCAN+rVV10": -0.06}}], "states": {"about": "All of these are r²SCAN+rVV10's, unless a key names another method. An atom's number is its place in the cell, and a bonded neighbour is any atom within about 1.3 times the sum of the covalent radii, which at a saddle can be a mere contact. Energies count from the surface before the step, with any arriving gas far away. Stiff vibrations are the harmonic ones above 1300 cm⁻¹, of the atoms around the reacting bonds alone. Atoms' moments are Hirshfeld's. A slab's gap and edges are those of the whole thin slab at its k-points, surface states and underside included, so they aren't the material's own. Where a molecule has no bound empty level, its LUMO is a state of its box. The dipole is the whole cell's, and is positive where its positive end is on top.", "in_order": [{"state": "the surface before the step", "is": "a minimum", "lengths_Å": {"O105–H109": 0.96, "H102–O105": 2.3, "O98–H102": 0.97}, "stiff_vibrations_per_cm": [3731, 3804], "bonded_neighbours_Å": {"O98": "H102 0.97, Si74 1.63", "H102": "O98 0.97", "O105": "H109 0.96, Si81 1.63", "H109": "O105 0.96"}, "bader_charges_e": {"O98": -1.46, "H102": 0.62, "O105": -1.45, "H109": 0.62}, "gap_eV": {"r²SCAN+rVV10": 6.72, "HSE06-D3(BJ)": 7.77}, "band_edges_from_the_vacuum_eV": {"r²SCAN+rVV10": {"highest_filled": -8.31, "lowest_empty": -1.59}, "HSE06-D3(BJ)": {"highest_filled": -9.17, "lowest_empty": -1.4}}, "dipole_e_Å": -0.08}, {"state": "the arriving gas", "is": "a molecule of WCl₅", "lengths_Å": {"W113–Cl114": 2.31}, "bonded_neighbours_Å": {"W113": "Cl118 2.23, Cl117 2.23, Cl115 2.24, Cl114 2.31, Cl116 2.31", "Cl114": "W113 2.31"}, "bader_charges_e": {"W113": 2.25, "Cl114": -0.49}, "moments_muB": {"molecule": 1.0, "W113": 0.74}, "homo_lumo_gap_eV": {"r²SCAN+rVV10": 0.53, "HSE06-D3(BJ)": 1.55}}, {"state": "the path's start", "is": "a minimum", "energy_eV": -1.29, "lengths_Å": {"H109–Cl114": 1.98, "W113–O98": 1.87, "O105–H109": 1.02, "H102–O105": 1.04, "W113–Cl114": 2.41, "O98–H102": 3.24}, "stiff_vibrations_per_cm": [1594, 2421, 2824], "bonded_neighbours_Å": {"O98": "Si74 1.63, W113 1.87", "H102": "O105 1.04", "O105": "H109 1.02, H102 1.04, Si81 1.72", "H109": "O105 1.02", "W113": "O98 1.87, Cl115 2.27, Cl118 2.29, Cl116 2.32, Cl114 2.41, Cl117 2.51", "Cl114": "W113 2.41"}, "bader_charges_e": {"O98": -1.36, "H102": 0.63, "O105": -1.39, "H109": 0.65, "W113": 2.46, "Cl114": -0.57, "sum over the atoms from the gas": -0.22}, "moments_muB": {"cell": 1.0, "W113": 0.75}, "gap_eV": {"r²SCAN+rVV10": 1.0, "HSE06-D3(BJ)": 2.06}, "dipole_e_Å": -0.52}, {"state": "the path's end", "is": "a minimum", "energy_eV": -1.2, "lengths_Å": {"H109–Cl114": 1.4, "W113–O98": 1.85, "O105–H109": 1.46, "H102–O105": 0.98, "W113–Cl114": 2.59, "O98–H102": 3.45}, "stiff_vibrations_per_cm": [1548, 3500], "bonded_neighbours_Å": {"O98": "Si74 1.65, W113 1.85", "H102": "O105 0.98", "O105": "H102 0.98, Si81 1.66", "H109": "Cl114 1.40", "W113": "O98 1.85, Cl116 2.27, Cl115 2.27, Cl118 2.31, Cl117 2.43, Cl114 2.59", "Cl114": "H109 1.40, W113 2.59"}, "bader_charges_e": {"O98": -1.34, "H102": 0.63, "O105": -1.41, "H109": 0.49, "W113": 2.44, "Cl114": -0.43}, "moments_muB": {"cell": 1.0, "W113": 0.75}, "gap_eV": {"r²SCAN+rVV10": 1.08, "HSE06-D3(BJ)": 2.15}, "dipole_e_Å": -0.34}, {"state": "the surface after the step", "is": "a minimum", "lengths_Å": {"W113–O98": 1.8, "H102–O105": 0.97, "O98–H102": 3.42}, "stiff_vibrations_per_cm": [3711], "bonded_neighbours_Å": {"O98": "Si74 1.67, W113 1.80", "H102": "O105 0.97", "O105": "H102 0.97, Si81 1.62", "W113": "O98 1.80, Cl115 2.25, Cl116 2.25, Cl118 2.29, Cl117 2.39"}, "bader_charges_e": {"O98": -1.29, "H102": 0.62, "O105": -1.46, "W113": 2.4}, "moments_muB": {"cell": 1.0, "W113": 0.74}, "gap_eV": {"r²SCAN+rVV10": 1.0, "HSE06-D3(BJ)": 2.07}, "band_edges_from_the_vacuum_eV": {"r²SCAN+rVV10": {"highest_filled": -6.15, "lowest_empty": -5.15}, "HSE06-D3(BJ)": {"highest_filled": -6.91, "lowest_empty": -4.83}}, "dipole_e_Å": -0.18}, {"state": "the leaving gas", "is": "a molecule of HCl", "lengths_Å": {"H109–Cl114": 1.28}, "stiff_vibrations_per_cm": [2970], "bonded_neighbours_Å": {"H109": "Cl114 1.28", "Cl114": "H109 1.28"}, "bader_charges_e": {"H109": 0.29, "Cl114": -0.29}, "homo_lumo_gap_eV": {"r²SCAN+rVV10": 7.77, "HSE06-D3(BJ)": 8.29}}]}, "structures": {"about": "Positions in Å of the reacting groups and the atoms that hold them, with the vacuum along +z. The slab is periodic in its plane, so two bonded atoms may be printed a cell apart. The minima and saddles are r²SCAN+rVV10's.", "the path's start": "Si74 1.22 10.58 12.31; Si81 5.11 12.29 12.69; O98 1.32 11.20 13.81; H102 4.19 12.24 14.87; O105 4.83 11.68 14.27; H109 4.45 10.74 14.44; W113 1.23 10.91 15.66; Cl114 3.19 9.53 15.37; Cl115 1.47 10.65 17.90; Cl116 -0.59 12.34 15.91; Cl117 2.77 12.88 15.86; Cl118 -0.14 9.09 15.40", "the path's end": "Si74 1.21 10.58 12.32; Si81 5.09 12.30 12.75; O98 1.31 11.20 13.84; H102 4.42 12.26 14.89; O105 4.83 11.64 14.25; H109 4.06 10.48 14.69; W113 1.11 11.00 15.68; Cl114 3.23 9.56 15.36; Cl115 1.43 10.48 17.87; Cl116 -0.72 12.32 15.95; Cl117 2.58 12.91 15.98; Cl118 -0.17 9.11 15.34"}, "notes_on_the_results": {"doubts": ["The path's start is a minimum at -1.29 eV in r²SCAN+rVV10, in which O98–H102 parted already. No saddle was located for that, and the path covers only the way on from there."]}, "run_times": ["search for the step's paths with the learned potential PET-MAD and D3(BJ) (118 atoms): 7,456 s on 16 vCPUs (AMD EPYC).", "first guesses at the step's saddles with the learned potential PET-MAD and D3(BJ) (118 atoms): 503 s on 16 vCPUs (AMD EPYC).", "searches for saddles and their ends with a learned potential, and not DFT, 3 runs (118 atoms): 31 to 267 s each on one shared H100.", "turning groups about their bonds, with no energies: 2 s on 4 vCPUs (AMD EPYC).", "relaxations with a learned potential, and not DFT, 2 runs (116 to 118 atoms): 25 to 28 s each on one shared H100.", "checks of the proposed structures with the learned potential PET-MAD and D3(BJ), 2 runs (118 atoms): 37 to 360 s each on 8 vCPUs (Intel Xeon).", "r²SCAN+rVV10 relaxation in our DFT code, with the learned potential PET-MAD choosing the steps, 13 runs (112 to 118 atoms): 32 to 325 s each on 16 vCPUs (AMD EPYC, AMD EPYC 9755).", "r²SCAN+rVV10 single point in our DFT code, with a search for lower electronic states, 15 runs (112 to 118 atoms): 43 to 225 s each on 16 vCPUs (AMD EPYC, AMD EPYC 9755, Intel Xeon).", "r²SCAN+rVV10 relaxation of a molecule in our DFT code, with the learned potential PET-MAD choosing the steps, 2 runs (2 to 6 atoms): 19 to 123 s each on 8 vCPUs (AMD EPYC).", "r²SCAN+rVV10 single point of a molecule in our DFT code, with a search for lower electronic states, 2 runs (2 to 6 atoms): 28 to 49 s each on 8 vCPUs (AMD EPYC).", "r²SCAN+rVV10 search for saddles and their ends in our DFT code, with the learned potential PET-MAD choosing the steps (118 atoms): 3,260 s on 16 vCPUs (AMD EPYC).", "search for the lowest product with the learned potential PET-MAD and D3(BJ) (118 atoms): 399 s on 16 vCPUs (AMD EPYC).", "rev-vdW-DF2 single point in our DFT code, with a search for lower electronic states, 2 runs (112 to 116 atoms): 30 to 196 s each on 16 vCPUs (AMD EPYC, AMD EPYC 9755).", "RPBE single point in our DFT code, with a search for lower electronic states, 2 runs (112 to 116 atoms): 18 to 97 s each on 16 vCPUs (AMD EPYC, AMD EPYC 9755).", "HSE06-D3(BJ) single point in our DFT code, with a search for lower electronic states (116 atoms): 33 s on one H100.", "rev-vdW-DF2 single point of a molecule in our DFT code, with a search for lower electronic states, 2 runs (2 to 6 atoms): 16 to 74 s each on 8 vCPUs (AMD EPYC).", "RPBE single point of a molecule in our DFT code, with a search for lower electronic states, 2 runs (2 to 6 atoms): 9 to 43 s each on 8 vCPUs (AMD EPYC).", "HSE06-D3(BJ) single point of a molecule in our DFT code, with a search for lower electronic states (6 atoms): 13 s on one H200.", "HSE06-D3(BJ) single point of a molecule in our DFT code, with a search for lower electronic states (2 atoms): 22 s on 8 vCPUs (AMD EPYC).", "HSE06-D3(BJ) single point in our DFT code, with a search for lower electronic states (112 atoms): 16 s on one H200.", "rev-vdW-DF2 single points on 3 structures in our DFT code, with a search for lower electronic states (118 atoms): 217 s on 16 vCPUs (AMD EPYC).", "RPBE single points on 3 structures in our DFT code, with a search for lower electronic states (118 atoms): 210 s on 16 vCPUs (AMD EPYC).", "HSE06-D3(BJ) single points on 3 structures in our DFT code, with a search for lower electronic states (118 atoms): 49 s on one H200.", "r²SCAN+rVV10 force constants by finite differences in our DFT code, 4 runs (112 to 118 atoms): 316 to 1,423 s each on 16 vCPUs (AMD EPYC).", "r²SCAN+rVV10 force constants by finite differences in our DFT code, 2 runs (2 to 6 atoms): 36 to 578 s each on 8 vCPUs (AMD EPYC).", "single points of a molecule or a capped cluster in HSE06-D3(BJ), ωB97M-V, r²SCAN+rVV10, in a triple-zeta basis, in our DFT code, 6 runs (2 to 18 atoms): 5 to 179 s each on 8 vCPUs (AMD EPYC)."]}